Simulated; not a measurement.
{"formula": "Al2Se3", "space_group": "P3m1", "property": "phonon spectrum", "method": {"name": "harmonic phonons by finite displacements in r²SCAN+rVV10", "program": "The DFT code for the forces and phonopy 4.13 for the interpolation, with our own scripts for the force constants and sums", "known_error": "In our tests of r²SCAN on insulators without moments, the highest optical frequency at Γ, without any longitudinal shift, was typically 1.3% from the measured one (91 crystals) and the entropy at 298 K 1.2% (62), with nine in ten within about 6 and 4%, but one soft polar mode was 30% too low."}, "notes": ["The force constants are from frozen waves at 8 distinct wavevectors, on a superlattice that is at least 15 Å across.", "The LO–TO splitting is from Born charges and ε∞ found by perturbation theory with r²SCAN.", "The optical frequencies at Γ are without the shift of the longitudinal modes.", "The sums over the modes are given whether or not the crystal survives to each temperature, and leave out anharmonicity and thermal expansion.", "An instability between the calculated wavevectors could be missed, as could a weak one to a uniform strain.", "The Debye temperature is that of a Debye spectrum with the same mean frequency, and can lie far from the usual one, which rests on the sound waves.", "The dispersion's lines are in the reciprocal axes of the conventional cell, and run from Γ up to the wave that doubles the primitive cell. A point with * is interpolated, which is least sure for the lowest branches, and can make a real mode imaginary. At ζ = 0 the longitudinal modes have their shift for that direction.", "The remaining notes are on the crystal's structure and ground state.", "The gap in r²SCAN+rVV10 is typically 20 to 30% too narrow, by our tests."], "caution": "The crystal's structure or ground state is in some doubt; see the notes after the results.", "structure": {"cell": {"a": 3.751, "c": 9.421}, "sites": [["Al", "1a", 0, 0, 0], ["Al", "1b", "1/3", "2/3", 0.4106], ["Se", "1a", 0, 0, 0.2471], ["Se", "1b", "1/3", "2/3", 0.8849], ["Se", "1c", "2/3", "1/3", 0.5415]], "relaxed_in": "r²SCAN+rVV10", "starting_structure": "a calculated one from the Alexandria database"}, "values": {"has_imaginary_modes": false, "highest_frequency_cm-1": 467, "optical_frequencies_at_gamma_cm-1": [48, 48, 102, 102, 135, 213, 274, 274, 318, 318, 359, 452], "highest_longitudinal_frequency_at_gamma_cm-1": 467, "frequencies_at_zone_boundary_cm-1": {"A": [21, 21, 42, 43, 43, 102, 102, 126, 215, 274, 274, 318, 318, 377, 467], "L": [90, 94, 96, 105, 124, 136, 146, 168, 215, 238, 266, 305, 340, 387, 415], "M": [91, 95, 99, 103, 122, 137, 145, 169, 216, 238, 267, 305, 341, 380, 416]}, "dispersion_cm-1": {"(ζ, 0, 0)": {"ζ = 0": [0, 0, 0, 48, 48, 102, 105, 135, 213, 274, 294, 318, 359, 382, 452], "ζ = 1/8*": [23, 36, 63, 65, 85, 106, 120, 136, 210, 271, 302, 315, 335, 382, 439], "ζ = 1/4": [53, 67, 85, 104, 113, 124, 137, 155, 205, 265, 268, 309, 329, 382, 420], "ζ = 3/8*": [82, 85, 96, 105, 120, 138, 152, 164, 210, 236, 266, 306, 337, 381, 415], "ζ = 1/2": [91, 95, 99, 103, 122, 137, 145, 169, 216, 238, 267, 305, 341, 380, 416]}, "(ζ, ζ, 0)": {"ζ = 0": [0, 0, 0, 48, 48, 102, 105, 135, 213, 274, 294, 318, 359, 382, 452], "ζ = 1/6*": [58, 90, 102, 106, 122, 130, 138, 154, 203, 246, 285, 310, 327, 375, 411], "ζ = 1/4": [89, 99, 120, 130, 132, 145, 149, 162, 205, 230, 285, 309, 323, 364, 399], "ζ = 1/3*": [100, 111, 117, 122, 147, 155, 163, 163, 204, 222, 290, 303, 318, 358, 394], "ζ = 1/2": [91, 95, 99, 103, 122, 137, 145, 169, 216, 238, 267, 305, 341, 380, 416]}, "(0, 0, ζ)": {"ζ = 0": [0, 0, 0, 48, 48, 102, 102, 135, 213, 274, 274, 318, 318, 377, 467], "ζ = 1/8*": [7, 7, 15, 47, 47, 102, 102, 134, 214, 274, 274, 318, 318, 377, 467], "ζ = 1/4*": [14, 14, 29, 46, 46, 102, 102, 131, 214, 274, 274, 318, 318, 377, 466], "ζ = 3/8*": [19, 19, 39, 44, 44, 102, 102, 128, 215, 274, 274, 318, 318, 377, 466], "ζ = 1/2": [21, 21, 42, 43, 43, 102, 102, 126, 215, 274, 274, 318, 318, 377, 467]}}, "density_of_states": {"bin_width_cm-1": 25, "percent_of_modes": [0, 2, 4, 11, 14, 14, 8, 0, 7, 4, 4, 4, 8, 5, 4, 4, 5, 1, 0]}, "mean_frequency_cm-1": 205, "mean_frequency_by_element_cm-1": {"Al": 285, "Se": 151}, "debye_temperature_of_the_mean_frequency_K": 393, "widest_gap_cm-1": 34, "branch_groups": [{"branches": 8, "range_cm-1": [0, 169], "kinetic_energy_percent": {"Se": 85, "Al": 15}}, {"branches": 6, "range_cm-1": [203, 387], "kinetic_energy_percent": {"Al": 66, "Se": 34}}, {"branches": 1, "range_cm-1": [394, 467], "kinetic_energy_percent": {"Al": 85, "Se": 15}}], "zero_point_energy_meV_per_atom": 38.1, "vibrational_free_energy_meV_per_atom": {"50 K": 38, "100 K": 34, "200 K": 17, "298 K": -9, "600 K": -133, "1000 K": -357}, "vibrational_entropy_J_per_K_mol_atoms": {"50 K": 3.1, "100 K": 9.9, "200 K": 21.9, "298 K": 30.5, "600 K": 47.0, "1000 K": 59.6}, "isochoric_heat_capacity_J_per_K_mol_atoms": {"50 K": 6.3, "100 K": 13.7, "200 K": 20.4, "298 K": 22.6, "600 K": 24.3, "1000 K": 24.7}, "isochoric_specific_heat_at_298_K_J_per_g_K": 0.389, "mean_on_site_force_constant_N_per_m": {"Al": 146, "Se": 134}, "rms_displacement_along_one_axis_at_298_K_Å": {"Al": 0.104, "Se": 0.098}, "rms_displacement_along_one_axis_at_0_K_Å": {"Al": 0.054, "Se": 0.043}, "rms_displacement_by_axis_at_298_K_Å": {"Al": {"c": 0.118, "perpendicular to c": 0.097}, "Se": {"c": 0.105, "perpendicular to c": 0.093}}}, "measured": ["Measured on Al2Se3 (monoclinic, Cc): heat capacity 118 J/(mol K) (298.15 K).", "Measured on Al2Se3 (phase not stated): heat capacity 28.195 cal/(mol K), or 23.594 J/(K·mol of atoms) (298 K).", "Measured on Al2Se3 (phase not stated): heat capacity 28.195 cal/(mol K) (298 K).", "Measured on Al2Se3 (phase not stated): standard entropy 157 J/(mol K), or 31.4 J/(K·mol of atoms) (298 K).", "Measured on Al2Se3 (hexagonal): standard entropy 154.8 J/(mol K) (298 K).", "Measured on Al2Se3 (monoclinic, Cc): standard entropy 30.96 J/(K·mol of atoms) (298.15 K)."], "ground_state": {"method": "r²SCAN+rVV10", "program": "dft", "energy_above_hull_meV_per_atom": 22, "magnetic_order": "none"}, "notes_on_the_results": {"notes": ["The zone's boundary is listed only where a wave doubles the cell. The softest mode there has 82% of its kinetic energy on Se and 18% on Al, and moves the atoms mostly perpendicular to c.", "The remaining notes are on the crystal's structure and ground state.", "The crystal's relaxation began in space group Cm with 5 atoms in the primitive cell, and ended within 0.03 Å of the higher symmetry of space group P3m1.", "The crystal lies 22 meV per atom above another structure of this formula, one built by analogy with a form of GaCrSe₃, in space group Pnma.", "Another structure of this formula, a measured one (COD 2310488) in space group Cc, lies 16 meV per atom below the crystal."]}, "run_times": {"this_property": ["r²SCAN+rVV10 single point, 11 runs (5 atoms, 256 k-points): 17 to 41 s each on 4 vCPUs (Intel Xeon), summing to 6.2 min.", "r²SCAN+rVV10 single point, 61 runs: from 6 s (10 atoms, 128 k-points) to 51 s (20 atoms, 64 k-points) on 16 vCPUs, summing to 17 min.", "r²SCAN DFPT permittivity and Born charges with their ground state (5 atoms, 120 k-points, further k-points of its own for the field's response): 16 s on 16 vCPUs (AMD EPYC).", "phonopy, phonon spectrum and thermal properties from given force constants (5 atoms): 1 s on 4 vCPUs (AMD EPYC).", "phonopy, phonon density of states from given force constants (5 atoms): 2 s on 4 vCPUs (AMD EPYC).", "phonopy, phonon dispersion from given force constants (5 atoms): 2 s on 4 vCPUs (AMD EPYC).", "Together these used 5.1 vCPU-hours."]}}